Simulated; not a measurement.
{"formula": "Tl2Mn(H2P2O7)2·2H2O", "space_group": "P-1", "property": "electric field gradients and quadrupole couplings", "method": {"name": "r²SCAN+U (U = 1.7 eV on Mn)", "program": "dft", "known_error": "In our tests on 74 crystals, none a known magnet or with a U, 83 quadrupole couplings lay typically 10% from the measured ones, but small ones can be far off, and in four salts with nearly degenerate d orbitals Fe's Mössbauer splittings were mostly 1.6 to 3 times too large."}, "notes": ["The gradients are for atoms at rest. Vzz is the tensor's principal value of largest size. A coupling is the size of eQVzz/h, for the isotope's tabulated quadrupole moment Q (Stone, IAEA, INDC(NDS)-0833, 2021). A site's number counts its element's sites in the structure's order.", "Spin–orbit coupling is left out, which can move the gradients at and beside Tl. In our tests it moved some heavy elements' by next to nothing, and Bi's in Bi₂Se₃ by over half.", "We haven't compared a gradient at Tl with measurement, so the known error doesn't cover it.", "The gradients are those of the magnetic state, whose order, uneven filling of the orbitals or slight distortion can give a site a gradient or an asymmetry that the structure's symmetry forbids. Where it makes a site's atoms differ, the largest is given. An NQR line leaves out the hyperfine field of that order, which would split it.", "Our tests had no ²H. Where water or a CH₃, NH₃ or NH₄ group turns, a measured coupling is an average, and can be far smaller.", "The remaining notes are on the crystal's structure and ground state.", "In our tests on oxides of divalent Mn or Ni, the gap in r²SCAN with a U was mostly too narrow, by up to 1.8 eV.", "With spin–orbit coupling a gap in r²SCAN+U is usually too narrow, so it needn't be nearer the real one than the gap without.", "r²SCAN+U can choose the wrong magnetic order, or give one to a crystal that really has none."], "caution": "Some of these results are doubtful; see the notes after them.", "structure": {"cell": {"a": 6.931, "b": 7.542, "c": 7.749, "alpha": 80.22, "beta": 72.51, "gamma": 84.37}, "sites": [["Tl", "2i", 0.3914, 0.7667, 0.2017], ["Mn", "1a", 0, 0, 0], ["H", "2i", 0.1104, 0.3254, 0.7804], ["H", "2i", 0.1249, 0.1936, 0.6383], ["H", "2i", 0.2376, 0.4542, 0.034], ["H", "2i", 0.4433, 0.2376, 0.4175], ["P", "2i", 0.1697, 0.2292, 0.2579], ["P", "2i", 0.2489, 0.6884, 0.7466], ["O", "2i", 0.0527, 0.2183, 0.7626], ["O", "2i", 0.0695, 0.7377, 0.6504], ["O", "2i", 0.2016, 0.1063, 0.1163], ["O", "2i", 0.2256, 0.4958, 0.8409], ["O", "2i", 0.2538, 0.1624, 0.4156], ["O", "2i", 0.2465, 0.8245, 0.8682], ["O", "2i", 0.2539, 0.4181, 0.1631], ["O", "2i", 0.4344, 0.7036, 0.5722]], "relaxed_in": "r²SCAN+U (U = 1.7 eV on Mn)", "starting_structure": "a calculated one from the Materials Project"}, "values": {"sites": {"Tl": {"Vzz_1e21_V_per_m2": -6.68, "asymmetry": 0.32}, "Mn": {"Vzz_1e21_V_per_m2": 1.16, "asymmetry": 0.37, "Vzz_axis": "at 71° to its shortest bond (to O)", "isotope": "55Mn", "quadrupole_coupling_size_MHz": 9.24, "highest_NQR_line_MHz": 2.7}, "H1": {"Vzz_1e21_V_per_m2": 3.33, "asymmetry": 0.13, "isotope": "2H", "quadrupole_coupling_size_MHz": 0.23, "highest_NQR_line_MHz": 0.18}, "H2": {"Vzz_1e21_V_per_m2": 3.28, "asymmetry": 0.12, "isotope": "2H", "quadrupole_coupling_size_MHz": 0.227, "highest_NQR_line_MHz": 0.177}, "H3": {"Vzz_1e21_V_per_m2": 1.97, "asymmetry": 0.17, "isotope": "2H", "quadrupole_coupling_size_MHz": 0.136, "highest_NQR_line_MHz": 0.108}, "H4": {"Vzz_1e21_V_per_m2": 2.08, "asymmetry": 0.16, "isotope": "2H", "quadrupole_coupling_size_MHz": 0.144, "highest_NQR_line_MHz": 0.113}, "P1": {"Vzz_1e21_V_per_m2": 5.32, "asymmetry": 0.99}, "P2": {"Vzz_1e21_V_per_m2": 5.42, "asymmetry": 0.73}, "O1": {"Vzz_1e21_V_per_m2": -12.6, "asymmetry": 0.8, "isotope": "17O", "quadrupole_coupling_size_MHz": 7.79, "highest_NQR_line_MHz": 2.13}, "O2": {"Vzz_1e21_V_per_m2": 12.7, "asymmetry": 0.54, "isotope": "17O", "quadrupole_coupling_size_MHz": 7.88, "highest_NQR_line_MHz": 2.25}, "O3": {"Vzz_1e21_V_per_m2": 8.22, "asymmetry": 0.22, "isotope": "17O", "quadrupole_coupling_size_MHz": 5.09, "highest_NQR_line_MHz": 1.51}, "O4": {"Vzz_1e21_V_per_m2": 8.2, "asymmetry": 0.32, "isotope": "17O", "quadrupole_coupling_size_MHz": 5.08, "highest_NQR_line_MHz": 1.49}, "O5": {"Vzz_1e21_V_per_m2": 8.32, "asymmetry": 0.23, "isotope": "17O", "quadrupole_coupling_size_MHz": 5.15, "highest_NQR_line_MHz": 1.53}, "O6": {"Vzz_1e21_V_per_m2": 8.36, "asymmetry": 0.41, "isotope": "17O", "quadrupole_coupling_size_MHz": 5.17, "highest_NQR_line_MHz": 1.5}, "O7": {"Vzz_1e21_V_per_m2": 10.8, "asymmetry": 0.81, "isotope": "17O", "quadrupole_coupling_size_MHz": 6.68, "highest_NQR_line_MHz": 1.82}, "O8": {"Vzz_1e21_V_per_m2": 11.2, "asymmetry": 0.83, "isotope": "17O", "quadrupole_coupling_size_MHz": 6.94, "highest_NQR_line_MHz": 1.89}}}, "ground_state": {"method": "r²SCAN+U", "program": "dft", "energy_above_hull_meV_per_atom": 0, "magnetic_order": "ferromagnetic", "kind_of_order_is_decided_in_this_method": false}, "notes_on_the_results": {"notes": ["By Löwdin's projections, Mn's d orbitals hold 5.19 electrons, and dxy + dx²−y² − (dxz + dyz)/2 − dz² is +0.01, with z along the axis of Vzz. These counts move charge from anions to cations, so they compare only between sites with like neighbours, and to about 0.03 electron. A positive imbalance makes Vzz more positive, but uneven p orbitals, which aren't counted, often outweigh it.", "Where the asymmetry is near 1, Vzz's sign and axis say little.", "The remaining notes are on the crystal's structure and ground state.", "The magnetic order is undecided, since the lowest states are too close to rank with confidence."]}, "run_times": {"this_property": ["r²SCAN+U single point with electric field gradients (31 atoms, 120 k-points, spin-polarised): 59 s on 16 vCPUs (AMD EPYC).", "r²SCAN+U single point (31 atoms, 120 k-points, spin-polarised): 76 s on 16 vCPUs (AMD EPYC).", "Together these used 36 vCPU-minutes."]}}